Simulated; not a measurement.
{"formula": "C16H14CdN4O2Se2", "space_group": "P2_1/c", "property": "band gap under pressure", "method": {"name": "r²SCAN+rVV10, from cells of slightly less and more volume with the shape and atoms relaxed, at 0 K", "program": "dft", "known_error": "In our tests of r²SCAN on nine mostly stiff crystals without moments, the gap's dE/d ln V was on average 1.0 eV from the measured one and its dE/dP 7 meV per GPa, though a soft crystal's error per GPa can be many times that."}, "notes": ["Its molecules, chains or layers are only weakly bound to one another, so the modulus, and any slope per GPa, is rough.", "The remaining notes are on the crystal's structure and ground state.", "The gap in r²SCAN+rVV10 is typically 20 to 30% too narrow, by our tests."], "caution": "Some of these results are doubtful; see the notes after them.", "structure": {"cell": {"a": 5.914, "b": 17.997, "c": 8.48, "beta": 92.59}, "sites": [["Cd", "2a", 0, 0, 0], ["C", "4e", 0.0051, 0.227, 0.2475], ["C", "4e", 0.0365, 0.6638, 0.343], ["C", "4e", 0.1943, 0.2285, 0.3491], ["C", "4e", 0.2815, 0.1056, 0.2636], ["C", "4e", 0.3054, 0.6036, 0.0205], ["C", "4e", 0.3367, 0.1668, 0.3582], ["C", "4e", 0.4592, 0.6697, 0.032], ["C", "4e", 0.493, 0.0672, 0.8521], ["O", "4e", 0.4219, 0.7255, 0.9536], ["N", "4e", 0.0985, 0.1039, 0.1649], ["N", "4e", 0.3256, 0.5626, 0.5877], ["H", "4e", 0.1112, 0.7267, 0.7641], ["H", "4e", 0.1826, 0.6606, 0.4247], ["H", "4e", 0.1522, 0.6182, 0.9515], ["H", "4e", 0.2367, 0.2233, 0.921], ["H", "4e", 0.2617, 0.583, 0.1361], ["H", "4e", 0.3864, 0.0561, 0.2656], ["H", "4e", 0.3914, 0.558, 0.9624], ["Se", "4e", 0.2191, 0.073, 0.7553]], "relaxed_in": "r²SCAN+rVV10", "starting_structure": "a measured one from the Crystallography Open Database"}, "values": {"gap_slope_with_pressure_meV_per_GPa": -106, "gap_slope_with_log_volume_eV": 1.07, "least_direct_gap_slope_with_log_volume_eV": 0.82, "hydrostatic_bulk_modulus_GPa": 10.1}, "ground_state": {"method": "r²SCAN+rVV10", "program": "dft", "energy_above_hull_meV_per_atom": 259, "band_gap_eV": 2.62, "magnetic_order": "none"}, "notes_on_the_results": {"notes": ["With 2% less and more volume (steps of 0.02 in ln V), and the shape and atoms relaxed, the pressure changes by +0.22 and −0.18 GPa, which is a bulk modulus of 10.1 GPa. Each 1% of volume changes a by 0.14%, b by 0.55% and c by 0.32%, and the angles too.", "The r²SCAN+rVV10 gap changes by −23 meV when squeezed and by +20 meV when stretched, so dE/d ln V is 1.07 eV and dE/dP is −106.4 meV per GPa.", "The least direct gap changes by −17 meV when squeezed and by +16 meV when stretched, so its dE/d ln V is 0.82 eV and its dE/dP is −81.2 meV per GPa.", "A slope of under 1 eV in the volume is within the method's error, so even its sign is unsure.", "The remaining notes are on the crystal's structure and ground state.", "Its volume ends 7% smaller than in the measured structure from which it began. The calculation leaves out thermal and zero-point expansion."]}, "run_times": {"this_property": ["r²SCAN+rVV10 relaxation in a fixed cell, 9 runs (78 atoms, 56 k-points): from 25 s (1 step) to 2.8 min (6 steps) on 16 vCPUs, summing to 13 min.", "r²SCAN+rVV10 single point with band energies, 3 runs (78 atoms, 12 k-points, bands at 41 k-points): 20 to 44 s each on 16 vCPUs, summing to 95 s.", "Together these used 3.9 vCPU-hours."]}}